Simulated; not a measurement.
{"formula": "ThSbTe", "space_group": "P4/nmm", "property": "electric field gradients and quadrupole couplings", "method": {"name": "r²SCAN+rVV10", "program": "dft", "known_error": "In our tests on 74 crystals, 83 quadrupole couplings of various elements lay typically 10% from the measured ones, and within 25% four times in five, though small ones can be far off."}, "notes": ["The gradients are for atoms at rest. Vzz is the tensor's principal value of largest size. A coupling is the size of eQVzz/h, for the isotope's tabulated quadrupole moment Q (Stone, IAEA, INDC(NDS)-0833, 2021).", "Spin–orbit coupling is left out, which can move the gradients at and beside Th, Sb and Te. In our tests it moved some heavy elements' by next to nothing, and Bi's in Bi₂Se₃ by over half.", "We haven't compared a gradient at Th with measurement, so the known error doesn't cover it."], "caution": "Some of these results are doubtful; see the notes after them.", "structure": {"origin_choice": 2, "cell": {"a": 4.429, "c": 9.121}, "sites": [["Th", "2c", 0.25, 0.25, 0.2644], ["Sb", "2a", 0.75, 0.25, 0], ["Te", "2c", 0.25, 0.25, 0.63]], "relaxed_in": "r²SCAN+rVV10", "starting_structure": "a calculated one from the Materials Project"}, "values": {"sites": {"Th": {"Vzz_1e21_V_per_m2": -7.23, "asymmetry": 0.0, "isotope": "229Th", "quadrupole_coupling_size_MHz": 543, "highest_NQR_line_MHz": 163}, "Sb": {"Vzz_1e21_V_per_m2": -26.6, "asymmetry": 0.0, "Vzz_axis": "along c", "isotope": "121Sb", "quadrupole_coupling_size_MHz": 349, "highest_NQR_line_MHz": 105}, "Te": {"Vzz_1e21_V_per_m2": -6.81, "asymmetry": 0.0}}}, "ground_state": {"method": "r²SCAN+rVV10", "program": "dft", "energy_above_hull_meV_per_atom": 0, "magnetic_order": "none"}, "notes_on_the_results": {"notes": ["By Löwdin's projections, Sb's p orbital along the axis of Vzz holds 1.30 electrons, and the two across it 1.05 each on average. These counts move charge from anions to cations, so they compare only between sites with like neighbours, and to about 0.03 electron. In our tests such counts followed large changes of a gradient, but not always those of about 10%.", "At Th and Te, a coarser mesh of k-points may change the gradient by up to a quarter, or by 0.04 × 10²¹ V/m² where it is small."]}, "run_times": {"this_property": ["r²SCAN+rVV10 single point with electric field gradients (6 atoms, 2,250 k-points): 15 s on 16 vCPUs (AMD EPYC).", "r²SCAN+rVV10 single point with electric field gradients (6 atoms, 980 k-points): 22 s on 4 vCPUs (AMD EPYC).", "r²SCAN+rVV10 single point (6 atoms, 486 k-points): 23 s on 4 vCPUs (AMD EPYC).", "Together these used 7.0 vCPU-minutes."]}}